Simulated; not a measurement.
{"formula": "C4H12N2O10P2V2", "space_group": "P2_1/c", "property": "orbital make-up of the electronic states", "method": {"name": "r²SCAN+U+rVV10 (U = 1 eV on V), with Löwdin's projections of the states", "program": "our DFT code", "known_error": "In our tests on eleven compounds of Cr to Ni, VASP's U, which acts on other orbitals than our DFT code's, gave the d states 1 to 9 points more of the valence edge, in one made the lowest empty state another band's, and moved the d states' centre up by up to 0.4 eV and the anion's p down by up to 0.6 in the five where those were compared, while another choice of orbitals often changes a share by 10 to 60% of itself."}, "notes": ["Our DFT code projects the states on free atoms' orbitals, made orthogonal by Löwdin's method, and our own script averages over energy, so counts and shares are approximate.", "A shell's centre is the mean energy of the middle 80% of its filled states, over all its element's atoms, and its marks are the means around their 10% and 90% points. Its count includes its share of the bonds, so a formally empty shell has one too.", "Energies are from the valence-band top, and states are counted down to −12 eV. A shell may have gaps between its marks, so its centre is a mean and needn't be a level. Weight in a distant band can pull a mark far out, and the centre too.", "The U lowers the filled states of the shell that it acts on and raises the empty ones, so these figures depend on its size.", "The shares of the highest filled and the lowest empty state are means over any states that are degenerate with them. Those within 0.3 eV can differ, since a flatter band nearby can outweigh that state.", "The rest of the states lies in shells that aren't named, such as most elements' outer s, or in no orbital, as between the atoms. Most metals' empty p shells aren't projected on, so their neighbours' counts and shares take in part of that weight.", "The remaining notes are on the crystal's structure and ground state.", "r²SCAN+U+rVV10 can choose the wrong magnetic order, or give one to a crystal that really has none.", "A U can give moments to a compound with one d electron that really has none, as it does the metal SrVO₃, and VO₂, whose ions really pair."], "caution": "Some of these results are doubtful; see the notes after them.", "values": {"filled_shells": {"N 2p": {"electrons_per_atom": 3.4, "centre_eV": -8.35, "lower_mark_eV": -10.9, "upper_mark_eV": -4.6}, "H 1s": {"electrons_per_atom": 0.6, "centre_eV": -6.99, "lower_mark_eV": -10.7, "upper_mark_eV": -4.6}, "V 3d": {"electrons_per_atom": 3.0, "centre_eV": -3.51, "lower_mark_eV": -6.9, "upper_mark_eV": -0.1}, "C 2p": {"electrons_per_atom": 2.8, "centre_eV": -6.54, "lower_mark_eV": -9.7, "upper_mark_eV": -4.3}, "P 3p": {"electrons_per_atom": 1.0, "centre_eV": -6.71, "lower_mark_eV": -7.6, "upper_mark_eV": -3.9}, "O 2p": {"electrons_per_atom": 5.0, "centre_eV": -4.25, "lower_mark_eV": -7.6, "upper_mark_eV": -2.2}}, "shares_within_0.3_eV_of_the_valence_band_top_percent": {"V 3d": 72, "O 2p": 25, "P 3p": 1, "the rest": 2}, "shares_within_0.3_eV_of_the_conduction_band_bottom_percent": {"V 3d": 70, "O 2p": 25, "H 1s": 1, "the rest": 3}, "shares_of_the_highest_filled_state_percent": {"V 3d": 68, "O 2p": 30, "P 3p": 1, "the rest": 1}, "shares_of_the_lowest_empty_state_percent": {"V 3d": 70, "O 2p": 25, "H 1s": 1, "the rest": 3}}, "structure": {"cell": {"a": 8.813, "b": 8.188, "c": 8.449, "beta": 111.23}, "sites": [["N", "4e", 0.1388, 0.0695, 0.4745], ["H", "4e", 0.0329, 0.6662, 0.2495], ["H", "4e", 0.0517, 0.7342, 0.0576], ["H", "4e", 0.129, 0.1101, 0.7144], ["H", "4e", 0.1738, 0.5196, 0.9079], ["H", "4e", 0.2252, 0.162, 0.4928], ["H", "4e", 0.2724, 0.5389, 0.2091], ["V", "4e", 0.3398, 0.0374, 0.1758], ["C", "4e", 0.0289, 0.6288, 0.1248], ["C", "4e", 0.15, 0.0065, 0.6439], ["P", "4e", 0.4424, 0.7334, 0.9795], ["O", "4e", 0.1617, 0.1093, 0.1419], ["O", "4e", 0.3215, 0.6501, 0.821], ["O", "4e", 0.3556, 0.6138, 0.5095], ["O", "4e", 0.3981, 0.2173, 0.0425], ["O", "4e", 0.4833, 0.6151, 0.1306]], "relaxed_in": "r²SCAN+U+rVV10 (U = 1 eV on V)", "starting_structure": "a measured one from the Crystallography Open Database"}, "ground_state": {"method": "r²SCAN+U+rVV10", "program": "our DFT code", "energy_above_hull_meV_per_atom": 95, "magnetic_order": "antiferromagnetic", "kind_of_order_is_decided_in_this_method": false}, "notes_on_the_results": {"notes": ["What a shell has below the lowest energy that is counted, as in the 2s bands of N, O and F, is left out, so its count can be short. That limit may run through a band here, so the marks and centres of N 2p and H 1s may depend on it.", "The remaining notes are on the crystal's structure and ground state.", "The magnetic order is undecided, since the lowest states are too close to rank with confidence.", "The gap depends on the order: in r²SCAN+U+rVV10 and on the same k-points, another state, with a net moment of 0.5 μB per formula unit, has a gap that is 0.09 eV narrower.", "The electrons with a U may settle in several states, and this is the lowest that a search found in this cell."]}, "run_times": {"this_property": ["Our DFT code, r²SCAN+U+rVV10 single point with density of states (64 atoms, 36 k-points, 7×7×7 k-mesh for the density of states, spin-polarised): 12 min on 16 vCPUs (AMD EPYC)."]}}